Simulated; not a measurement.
{"formula": "Mn2FeAl3", "space_group": "P4/mmm", "property": "surface energy and work function", "of": {"face": "(0 0 1)", "terminations": ["Mn, with Al at 1.81 Å and Mn at 3.62 Å beneath it as cut", "Al, with Fe at 1.79 Å beneath it as cut"]}, "method": {"name": "r²SCAN on a slab", "program": "dft", "known_error": "In our r²SCAN tests on four faces of Fe and Ni, work functions were 0.25 to 1.0 eV too low, and Fe's mean surface energy matched measurement; other magnets' are untested."}, "notes": ["The slab was started in the crystal's magnetic order, and no other was tried at the face.", "The surface stress is rough: in our test on one face of a metal, it went from 0.8 to 1.9 N/m with the mesh and the thickness.", "The moments are sizes, for each element's outermost atoms, however deep those lie. Each is within a sphere whose radius is about 0.4 of its atom's shortest bond, so a change in that bond at the face changes the value by that alone.", "The cut breaks 54.2 Mn–Al (2.63 Å) bonds per nm², for the two new faces together.", "The slab's two sides differ, so its energy and stress are their means, and any pair of numbers is in the order of the terminations.", "The slab is bare and stoichiometric. A learned potential (PET-OMat) chose its cut and starting positions, from which r²SCAN relaxed it, with its middle held. A reconstruction may have been missed, and no other thickness was tried.", "The remaining notes are on the crystal's structure and ground state.", "r²SCAN puts the magnetic metals Cr, Fe and Co too low in energy beside many of their compounds, so one that has been made can seem unstable, most of all where that element is among its competing phases.", "r²SCAN can give a metal moments that are too large, or that the real one lacks, and can choose the wrong order."], "values": {"mean_surface_energy_J_per_m2": 2.25, "work_function_eV": [3.73, 4.36], "mean_tensile_surface_stress_averaged_over_directions_N_per_m": 0.0, "outer_atoms_move_out_from_slab_middle_A": [{"Mn": 0.02}, {"Al": -0.04}], "moment_within_spheres_of_topmost_atoms_μB": [{"Mn": 3.7, "Fe": 2.59}, {"Mn": 2.82, "Fe": 2.63}], "their_moment_within_spheres_in_the_crystal_μB": [{"Mn": 2.83, "Fe": 2.61}, {"Mn": 2.83, "Fe": 2.61}]}, "structure": {"cell": {"a": 2.717, "c": 10.779}, "sites": [["Mn", "2g", 0, 0, 0.3319], ["Fe", "1a", 0, 0, 0], ["Al", "1d", 0.5, 0.5, 0.5], ["Al", "2h", 0.5, 0.5, 0.1657]], "relaxed_in": "r²SCAN", "starting_structure": "a calculated one from the Alexandria database", "slab": {"atoms": 12, "thickness_A": 21.6, "surface_cell": {"a": 2.72, "b": 2.72, "gamma": 90.0}}}, "ground_state": {"method": "r²SCAN", "program": "dft", "energy_above_hull_meV_per_atom": 17, "magnetic_order": "ferrimagnetic"}, "run_times": {"this_property": ["The learned potential PET-OMat, first guess at the structure, which DFT may not use (6 atoms): 8 s on 4 vCPUs (Intel Xeon).", "The learned potential PET-OMat, screening and relaxations of candidate slabs, 3 runs (at most 96 atoms): from 31 s (1 face) to 2.8 min (14 faces) on 16 vCPUs, summing to 4.7 min.", "r²SCAN relaxation in a fixed cell (30 atoms, 42 k-points, spin-polarised, cell with vacuum, 6 steps): 70 s on 16 vCPUs (AMD EPYC).", "r²SCAN single point (30 atoms, 80 k-points, spin-polarised, cell with vacuum): 5 s on one H100 GPU.", "r²SCAN single point, 2 runs (6 atoms, spin-polarised): 19 s (2,800 k-points) and 41 s (2,400 k-points) on 4 vCPUs (AMD EPYC 9R45).", "r²SCAN relaxation in a fixed cell, 3 runs (spin-polarised, cell with vacuum): from 28 s (12 atoms, 196 k-points, 5 steps) to 2.1 min (48 atoms, 28 k-points, 6 steps) on 16 vCPUs (AMD EPYC), summing to 4.2 min.", "r²SCAN single point, 5 runs (spin-polarised): from 13 s (6 atoms, 2,880 k-points) to 2.0 min (48 atoms, 60 k-points, cell with vacuum) on 16 vCPUs (AMD EPYC), summing to 4.3 min.", "Together these used 3.9 vCPU-hours and 5 s of an H100.", "These runs were for 4 cuts of its faces together."]}}